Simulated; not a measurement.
{"formula": "Cs2NaTiF6", "space_group": "C2/m", "property": "band gap", "method": {"name": "HSE06, without phonons or spin–orbit coupling", "program": "dft", "known_error": "In our tests on 44 magnetic insulators of 3d metals, HSE06 missed the measured gap, mostly an edge of absorption, by 0.7 eV on average, and was usually too wide."}, "notes": ["Excitations within a partly filled d shell can absorb light far below this gap.", "Coordinates of k are in the reciprocal axes of the conventional cell.", "The remaining notes are on the crystal's structure and ground state.", "r²SCAN+U can choose the wrong magnetic order, or give one to a crystal that really has none.", "A U can give moments to a compound with one d electron that really has none, as it does the metal SrVO₃, and VO₂, whose ions really pair.", "With a U, an order of the d orbitals can distort a crystal far more than it really does."], "caution": "The crystal's structure or ground state is in some doubt; see the notes after the results.", "structure": {"cell": {"a": 10.914, "b": 6.316, "c": 10.804, "beta": 109.77}, "sites": [["Cs", "4i", 0.1311, 0, 0.3817], ["Cs", "4i", 0.2797, 0, 0.8464], ["Na", "4i", 0.406, 0, 0.2096], ["Ti", "2a", 0, 0, 0], ["Ti", "2d", 0, 0.5, 0.5], ["F", "4i", 0.1903, 0, 0.1109], ["F", "4i", 0.3935, 0, 0.6194], ["F", "8j", 0.037, 0.2274, 0.8918], ["F", "8j", 0.1073, 0.28, 0.6159]], "relaxed_in": "r²SCAN+U (U = 1.4 eV on Ti)", "starting_structure": "a calculated one from the Materials Project"}, "values": {"band_gap_eV": 3.26, "gap_type": "direct", "valence_top_at": "zone-boundary point k = (1, 0, 0)", "conduction_bottom_at": "zone-boundary point k = (1, 0, 0)", "least_direct_gap_eV": 3.26, "sizes_of_the_largest_moments_within_atomic_spheres_μB": {"Ti": 0.73}}, "ground_state": {"method": "r²SCAN+U", "program": "dft", "energy_above_hull_meV_per_atom": 0, "band_gap_eV": 1.98, "magnetic_order": "ferromagnetic", "kind_of_order_is_decided_in_this_method": false}, "notes_on_the_results": {"notes": ["Both edges belong to the majority spin.", "The remaining notes are on the crystal's structure and ground state.", "The crystal's relaxation began in space group R-3m with 20 atoms in the primitive cell, and didn't keep that symmetry.", "The magnetic order is undecided, since the lowest states are too close to rank with confidence."]}, "run_times": {"this_property": ["HSE06 single point with band energies (20 atoms, 24 k-points, bands at 2 k-points, spin-polarised): 67 s on 16 vCPUs (AMD EPYC)."]}}